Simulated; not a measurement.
{"formula": "K5Pr4Si4O16F", "space_group": "I-4", "property": "band gap under pressure", "method": {"name": "r²SCAN, from cells of slightly less and more volume with the shape and atoms relaxed, at 0 K", "program": "our DFT code", "known_error": "In our tests of r²SCAN on nine mostly stiff crystals without moments, the gap's dE/d ln V was on average 1.0 eV from the measured one and its dE/dP 7 meV per GPa, though a soft crystal's error per GPa can be many times that; none of those tests used our PAW files with 4f in the core."}, "notes": ["With 4f held in the core, the band edges are those of the other electrons, and the real crystal may have a 4f level between them.", "The remaining notes are on the crystal's structure and ground state.", "Pr is calculated as trivalent, with its 4f electrons held in the core, so their moment and levels are left out. Its PAW file is pslibrary's, regenerated with an added f projector that was set by agreement with VASP.", "Pr's filled 4f level can really lie above the anions' bands, and narrow the gap greatly.", "The gap in r²SCAN is usually too narrow, unless a real 4f level lies inside it."], "values": {"gap_slope_with_pressure_meV_per_GPa": 64.5, "gap_slope_with_log_volume_eV": -6.33, "least_direct_gap_slope_with_log_volume_eV": -6.33, "hydrostatic_bulk_modulus_GPa": 98.1}, "structure": {"cell": {"a": 12.409, "c": 5.521}, "sites": [["K", "2a", 0, 0, 0], ["K", "8g", 0.0924, 0.3975, 0.5003], ["Pr", "8g", 0.1177, 0.8156, 0.4827], ["Si", "8g", 0.1042, 0.2453, 0.991], ["O", "8g", 0.0357, 0.2057, 0.7539], ["O", "8g", 0.0507, 0.1973, 0.2389], ["O", "8g", 0.116, 0.3764, 0.0046], ["O", "8g", 0.1997, 0.7737, 0.0538], ["F", "2b", 0, 0, 0.5]], "relaxed_in": "r²SCAN", "starting_structure": "a calculated one from the Materials Project"}, "ground_state": {"method": "r²SCAN", "program": "our DFT code", "energy_above_hull_meV_per_atom": 0, "band_gap_eV": 5.82, "magnetic_order_without_4f_moments": "none"}, "notes_on_the_results": {"notes": ["With 2% less and more volume (steps of 0.02 in ln V), and the shape and atoms relaxed, the pressure changes by +2.06 and −1.86 GPa, which is a bulk modulus of 98.1 GPa. Each 1% of volume changes a by 0.34% and c by 0.33%.", "The r²SCAN gap changes by +127 meV when squeezed and by −126 meV when stretched, so dE/d ln V is −6.33 eV and dE/dP is 64.5 meV per GPa.", "The gap stays direct, so the least direct gap has nearly the same slope."]}, "run_times": {"this_property": ["Our DFT code, r²SCAN relaxation in a fixed cell, 5 runs (30 atoms, 81 k-points): from 22 s (3 steps) to 31 s (5 steps) on 16 vCPUs (AMD EPYC), summing to 2.2 min.", "Our DFT code, r²SCAN single point with band energies, 3 runs (30 atoms, 24 k-points, bands at 16 k-points): 10 to 11 s each on 16 vCPUs (AMD EPYC), summing to 32 s.", "Together these used 43 vCPU-minutes."]}}